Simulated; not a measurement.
{"formula": "CrSb2", "space_group": "Pnnm", "property": "the gap and the moments in HISS, a hybrid with two range separations", "method": {"name": "a middle-range hybrid, starting from the crystal as relaxed in r²SCAN", "program": "dft", "run_in": "HISS", "in_general": "HISS has exact exchange only at middle range (Lucero et al., 2012). Spin–orbit coupling and zero-point motion are left out. Allowing for those, in our tests it usually beat HSE06 in main-group semiconductors above 1.5 eV (tetrahedral ones mostly within 0.3), copper and silver halides, and wide-gap ionic crystals, though there it stays too narrow. Narrower gaps were too wide, and transition-metal oxides' by up to 3 eV. The DFT code gives the levels and the moments, and our own scripts find the band edges among them.", "caveats": ["The run keeps the crystal's symmetry, so it could miss a gap that needs orbitals or charges to order.", "The authors of HISS fitted its three parameters partly to the band gaps of a small set of solids, and this crystal may have been among them."]}, "notes": ["The DFT code calculated the crystal as relaxed in r²SCAN, with no atom moved and in its magnetic order, in HISS, which has exact exchange only at middle range, on PBE: at most 36%, where two electrons are 0.8 Å apart, and none where they meet or are far apart."], "structure": {"cell": {"a": 6.085, "b": 6.952, "c": 3.323}, "sites": [["Cr", "2a", 0, 0, 0], ["Sb", "4g", 0.1767, 0.3648, 0]], "relaxed_in": "r²SCAN", "starting_structure": "a measured one from the Crystallography Open Database"}, "values": {"band_gap_by_HISS_in_eV": 0, "excess_of_the_least_direct_gap_over_the_band_gap_by_HISS_in_eV": null}, "notes_on_the_results": {"notes": ["Band gap (HISS): none, as the valence and conduction bands overlap, by at least 0.50 eV. The run keeps the crystal's symmetry, so it could miss a gap that needs orbitals or charges to order.", "Band gap (r²SCAN): none, as the valence and conduction bands overlap, by at least 0.36 eV. The density of states at the Fermi level, averaged over about 0.1 eV, is 0.24 per eV per atom.", "Moments in HISS: Cr 3.48 (3.09 before) μB, with a net moment of 0.00 μB per formula unit. This run's coarser k-mesh can itself move a metal's moments by about 0.05 μB."]}, "run_times": {"this_calculation": ["HISS single point with band energies (12 atoms, 64 k-points, bands at 5 k-points, spin-polarised): 13 min on 16 vCPUs (Intel Xeon).", "HISS single point (12 atoms, 64 k-points, spin-polarised): 8.4 min on 16 vCPUs (Intel Xeon).", "Together these used 5.7 vCPU-hours."]}}